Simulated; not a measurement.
{"formula": "Zr3Ti", "space_group": "Imm2", "property": "orbital make-up of the electronic states", "method": {"name": "r²SCAN, with Löwdin's projections of the states", "program": "our DFT code", "known_error": "In our tests on 61 crystals, our DFT code and VASP agreed within 0.05 eV on a centre and 1 point on a share nine times in ten, but another choice of orbitals often changes a share by 10 to 60% of itself, and typically moves a centre by 0.1 eV, or by 0.3 for an early metal's d and 0.7 for a metal's p."}, "notes": ["Our DFT code projects the states on free atoms' orbitals, made orthogonal by Löwdin's method, and our own script averages over energy, so counts and shares are approximate.", "A shell's centre is the mean energy of the middle 80% of its filled states, over all its element's atoms, and its marks are the means around their 10% and 90% points. Its count includes its share of the bonds, so a formally empty shell has one too.", "Energies are from the Fermi level, and states are counted down to −17 eV. A shell may have gaps between its marks, so its centre is a mean and needn't be a level. Weight in a distant band can pull a mark far out, and the centre too.", "Densities of states are of both spins, and are converged to about 5%, except beside narrow peaks and in dips. Those at the Fermi level are averaged over about 0.1 eV, so beside a steep edge they take in its tail.", "The rest of the states lies in shells that aren't named, such as most elements' outer s, or in no orbital, as between the atoms. Most metals' empty p shells aren't projected on, so their neighbours' counts and shares take in part of that weight."], "caution": "The crystal's structure or ground state is in some doubt; see the notes after the results.", "values": {"filled_shells": {"Zr 4d": {"electrons_per_atom": 3.1, "centre_eV": -1.59, "lower_mark_eV": -2.8, "upper_mark_eV": -0.5}, "Ti 3d": {"electrons_per_atom": 2.8, "centre_eV": -1.23, "lower_mark_eV": -2.5, "upper_mark_eV": -0.3}}, "states_at_the_fermi_level_per_eV_per_atom": 0.93, "mean_states_per_eV_per_atom_in_ranges_from_the_fermi_level": {"−1.5 to 0 eV": 1.16, "−0.3 to 0 eV": 0.74, "0 to 0.3 eV": 1.34, "0 to 1.5 eV": 1.75}, "shares_at_the_fermi_level_percent": {"Zr 4d": 63, "Ti 3d": 26, "the rest": 10}, "states_at_the_fermi_level_per_eV_per_atom_of_its_element": {"Zr 4d": 0.79, "Ti 3d": 0.98}}, "structure": {"cell": {"a": 3.184, "b": 10.058, "c": 5.493}, "sites": [["Zr", "2a", 0, 0, 0], ["Zr", "4d", 0, 0.2435, 0.3455], ["Ti", "2b", 0, 0.5, 0.0174]], "relaxed_in": "r²SCAN", "starting_structure": "a calculated one from the Alexandria database"}, "ground_state": {"method": "r²SCAN", "program": "our DFT code", "energy_above_hull_meV_per_atom": 61, "magnetic_order": "none"}, "notes_on_the_results": {"notes": ["Within 1.5 eV of the Fermi level the density of states, per eV and atom and averaged over about 0.1 eV, is highest (2.05) at +1.20 eV. Within 1.5 eV of the Fermi level it is lowest (0.64) at −0.30 eV.", "The remaining notes are on the crystal's structure and ground state.", "Another structure of this formula, one built by analogy with a form of HfZr₃, in space group P6_3/mmc, lies 18 meV per atom below the crystal."]}, "run_times": {"this_property": ["Our DFT code, r²SCAN single point with density of states (4 atoms, 12×12×12 k-mesh, 22×22×22 k-mesh for the density of states): 44 s on 16 vCPUs (Intel Xeon)."]}}